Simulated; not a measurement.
{"formula": "LaAgSb2", "space_group": "P4/nmm", "property": "relaxed structure and ground state", "method": {"name": "revPBE+D3", "program": "dft", "in_general": "The crystal is relaxed with density functional theory in a plane-wave PAW code, using revPBE+D3, with spin. That is revPBE, a GGA functional, with the D3(BJ) correction for dispersion forces. DFT starts from a learned potential's guess (PET-MAD or PET-OMat) where that lies near the starting structure, and from the starting structure too where the guess goes far. A few collinear magnetic orders are tried wherever a moment survives, and the relaxation keeps the starting symmetry unless such an order lowers it. All this is at 0 K, for perfectly ordered crystals, without zero-point energy, spin–orbit coupling or a Hubbard U."}, "structure": {"origin_choice": 2, "cell": {"a": 4.362, "c": 10.543}, "sites": [["La", "2c", 0.25, 0.25, 0.26], ["Ag", "2a", 0.75, 0.25, 0], ["Sb", "2b", 0.75, 0.25, 0.5], ["Sb", "2c", 0.25, 0.25, 0.8247]], "relaxed_in": "revPBE+D3", "starting_structure": "a calculated one from the Materials Project", "before_relaxation": {"space_group": "P4/nmm", "origin_choice": 2, "cell": {"a": 4.403, "c": 11.067}, "sites": [["La", "2c", 0.25, 0.25, 0.263], ["Ag", "2a", 0.75, 0.25, 0], ["Sb", "2b", 0.75, 0.25, 0.5], ["Sb", "2c", 0.25, 0.25, 0.8333]]}}, "values": {"volume_Å3_per_atom": 25.08, "density_g_per_cm3": 8.12, "formation_energy_eV_per_atom": -0.783, "band_gap_eV": 0.0, "magnetic_order": "none"}, "notes_on_the_results": {"notes": ["Relaxed LaAgSb₂: space group P4/nmm, 8 atoms in the primitive cell, 25.08 Å³ per atom, 8.12 g/cm³", "Neighbours: La has 8 Sb (4 at 3.21 and 4 at 3.34 Å) and 4 Ag at 3.50 Å [distorted cuboctahedron]. Ag has 4 Sb at 2.86 Å, 4 Ag at 3.08 Å and 4 La at 3.50 Å. Sb1 has 4 Sb at 3.08 Å and 4 La at 3.34 Å. Sb2 has 4 Ag at 2.86 Å and 4 La at 3.21 Å.", "Formation energy: −0.783 eV per atom, from double hcp La (space group P6_3/mmc), fcc Ag (space group Fm-3m) and rhombohedral Sb (space group R-3m).", "Magnetism: no moments. No lower state came from starting with parallel spins.", "Band gap (revPBE+D3): none, so it is a metal. The density of states at the Fermi level, averaged over about 0.1 eV, is 0.32 per eV per atom."]}, "run_times": {"this_calculation": ["revPBE+D3 single point, 5 runs (8 atoms): from 5 s (192 k-points, light settings) to 9 s (432 k-points) on 4 vCPUs (AMD EPYC), summing to 36 s.", "revPBE+D3 relaxation (8 atoms, 196 k-points, 6 steps): 13 s on 4 vCPUs (AMD EPYC).", "revPBE+D3 single point with band energies (8 atoms, 256 k-points, bands at 115 k-points): 46 s on 4 vCPUs (Intel Xeon).", "s-dftd3, D3 dispersion energies at several volumes (8 atoms): 2 s on 4 vCPUs (AMD EPYC).", "Together these used 6.5 vCPU-minutes."]}}